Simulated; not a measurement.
{"material": "amorphous SiO₂/largely crystalline HfO₂ with an oxide layer of 75% Ti and 25% Y", "family": "dipole layers between amorphous silica and largely crystalline hafnia", "design": {"dopant": "Ti", "codopant": "Y", "share": 25}, "added_cations_1e14_per_cm2": {"Ti": 5.44, "Y": 1.81}, "method": "Learned potentials made this structure. NEP89 quenched the two films, and PET-MAD relaxed them, and then, with every mass set to 25 u, melted the middle of the stack at 5000 K, held it at 3200 K for 4.5 ps, cooled it to 1400 K in 9 ps and then to 100 K, and relaxed it. r²SCAN at 500 eV (PAW, Γ point, dipole correction) then relaxed it for up to 12 steps, towards 0.12 eV/Å. Atoms tagged 0 stayed where the potentials put them, and those tagged 2 moved as one body. The undoped stacks' and crystalline oxides' values were calculated beforehand in the DFT code, with the same PAW files. A threshold shift is the vacuum step of a blank, which is the same stack with a layer of HfO₂, less this stack's.", "check_against_measurements": "This method missed its check: for six elements, differences between mean shifts were 0.32 V off, where 0.25 was allowed and predicting no change gives 0.44. That supports a large change's direction, and not its size. The other quantities are unchecked. Measured with Ti alone, in other stacks: about +0.25 V for 1 nm of its oxide (Maeng et al., Applied Physics Letters 96, 082905, 2010). Measured with Y alone, in other stacks: −0.14 V for 0.1 nm of its oxide, and −0.22 V for 0.7 nm (Zheng et al., IEEE Transactions on Electron Devices, 2022).", "limits": "There is no silicon channel, gate metal or fixed charge, and the layer was put at the interface by hand. The potentials have no explicit long-range electrostatics. PET-MAD's energies favour large dipoles more than r²SCAN's do, so it probably exaggerates differences between layers. The slab's free faces can set its gap. The melt's height is fixed by an assumed volume for each oxide, which the added thickness mostly repeats.", "note": "This is one small glass. Its step scatters from glass to glass by 0.6 to 1.2 V, depending on the layer, so only the mean of many is a prediction. A state's shares are as the DFT code divides it among the atoms, and another division would give other shares.", "zero_of_the_shifts": "The blank only adds HfO₂ to HfO₂, which should shift nothing, yet its vacuum step lies 0.26 ± 0.05 V from that of the stack with no layer, for an unknown cause. So the zero of these shifts is unsure by about that much, and those from the blank were mostly more negative than the measured ones. This layer's mean shift is negative from the blank and positive from the stack with no layer, so the calculation doesn't show which way it moves a threshold.", "threshold_shift_of_all_cells_V": {"mean": -0.105, "standard_error": 0.063, "cells": 127, "mean_from_the_stack_with_no_layer": 0.158}, "r2SCAN": {"vacuum_step_hafnia_less_silica_eV": -0.51, "slab_gap_eV": 2.873, "highest_filled_state_shares": {"Si": 0.0, "O": 0.95, "Hf": 0.05, "Ti": 0.0, "Y": 0.0}, "lowest_empty_state_shares": {"Si": 0.0, "O": 0.18, "Hf": 0.01, "Ti": 0.8, "Y": 0.01}, "threshold_shift_V": -0.738, "largest_force_left_eV_per_angstrom": 0.182, "dopants": {"Ti": {"effective_coordination_number": 4.69, "oxygen_bond_angstrom": 1.888, "share_of_its_oxygens_on_Si": 0.43, "share_of_its_oxygens_on_Hf": 0.43}, "Y": {"effective_coordination_number": 6.03, "oxygen_bond_angstrom": 2.343, "share_of_its_oxygens_on_Si": 0.46, "share_of_its_oxygens_on_Hf": 0.54}}, "Si_O_Si_bridges": 40, "oxygens_on_one_Si": 16, "O_O_bonds": 0}, "structure_from_the_learned_potentials": {"cell_angstrom": [10.5, 10.5, 29.0], "elements": "Si O O O O O O Si O Si O O Si O Si Si O O O O O O O Si O Si Si Si O Si O O Si O Si O O O Si Si O O O O O O Si Si O O O O O O Si Si O O O O O Si Si O O O O Si O Si O Si Hf O O Hf O O Hf Hf Hf O O Hf O O Hf O O O O O O Hf Hf O O Hf O O O O O O O O Hf O O Hf O O Hf Hf O O Hf O O O O O O Hf O Hf O O O Hf O O O Hf Hf Hf Hf O O O O O Hf Hf Ti O O O O Y Ti O O O Ti O O O O Ti O Y O Ti Ti O O", "tags": "11101010101011101001100101010110001111101001011000011100110100110100000121111222111222112121221211121112111222122122121122212111121221212121222211111111111111111111111", "positions_angstrom": [[6.452, 3.839, 11.798], [2.616, 9.361, 11.601], [10.23, 5.218, 10.503], [4.388, 4.452, 6.138], [1.686, 6.945, 11.212], [7.135, 4.186, 6.071], [1.651, 3.394, 11.625], [8.097, 5.47, 6.447], [7.238, 2.677, 12.591], [2.338, 1.19, 5.882], [6.084, 1.396, 9.857], [5.652, 2.505, 7.515], [5.623, 7.72, 9.692], [6.814, 6.637, 9.957], [1.286, 2.151, 16.319], [0.326, 8.301, 8.507], [8.004, 8.13, 11.95], [5.387, 7.601, 8.116], [7.51, 8.94, 7.049], [7.589, 0.202, 11.967], [0.578, 4.037, 13.805], [2.685, 3.723, 7.85], [7.8, 0.941, 7.64], [4.697, 1.807, 10.631], [9.202, 10.196, 5.494], [8.404, 1.569, 12.359], [0.176, 9.542, 5.825], [10.13, 4.287, 15.116], [9.549, 5.746, 5.746], [3.212, 10.499, 12.596], [8.553, 4.064, 14.915], [5.148, 8.707, 5.854], [6.307, 1.23, 8.287], [0.181, 9.492, 7.439], [2.625, 8.149, 10.528], [0.006, 3.127, 16.21], [9.987, 7.855, 9.86], [4.118, 7.554, 10.323], [7.271, 5.26, 9.218], [5.132, 10.328, 6.11], [7.896, 3.752, 17.566], [1.743, 5.409, 5.91], [5.978, 4.854, 8.352], [2.211, 1.177, 13.018], [0.517, 6.892, 7.717], [3.414, 1.866, 9.645], [0.047, 6.722, 10.927], [0.481, 6.482, 6.143], [0.49, 7.967, 5.357], [2.345, 2.781, 5.425], [3.814, 0.568, 5.565], [6.25, 9.111, 10.249], [1.824, 8.6, 9.194], [5.021, 3.262, 11.248], [2.765, 4.144, 6.28], [6.256, 7.944, 6.785], [7.406, 4.267, 10.512], [5.684, 8.796, 12.751], [8.501, 5.274, 8.022], [4.456, 0.715, 11.811], [6.557, 0.323, 5.447], [7.849, 10.387, 6.378], [6.882, 9.274, 11.742], [10.126, 6.901, 12.532], [1.267, 0.123, 5.253], [0.813, 2.612, 9.232], [5.297, 0.058, 7.736], [2.272, 2.344, 8.596], [1.971, 1.234, 7.466], [5.749, 4.013, 6.961], [7.004, 6.656, 6.166], [8.935, 7.852, 13.229], [10.022, 2.284, 23.312], [9.165, 8.826, 16.331], [7.531, 4.352, 20.059], [8.848, 5.643, 18.947], [3.902, 4.852, 16.128], [3.624, 4.033, 23.739], [2.181, 7.532, 22.217], [4.772, 5.781, 23.305], [9.447, 0.014, 15.137], [9.345, 2.083, 19.18], [4.267, 0.442, 16.491], [10.02, 5.784, 23.32], [6.022, 5.782, 21.72], [6.064, 0.531, 23.686], [7.683, 9.251, 19.523], [0.805, 0.617, 15.875], [8.872, 7.535, 23.747], [1.389, 8.116, 15.166], [8.875, 0.54, 23.747], [6.342, 9.213, 15.265], [8.873, 4.032, 23.742], [4.771, 9.279, 23.31], [0.899, 9.247, 19.572], [0.771, 9.277, 21.735], [6.041, 6.4, 17.876], [5.639, 5.427, 19.596], [3.814, 6.819, 13.784], [0.815, 4.035, 23.685], [7.213, 0.59, 20.083], [6.026, 4.946, 12.913], [8.2, 7.123, 14.439], [3.299, 9.28, 21.923], [7.586, 7.257, 20.004], [10.394, 7.072, 18.919], [0.182, 7.399, 16.791], [8.551, 2.285, 21.923], [0.815, 0.534, 23.685], [7.437, 7.534, 22.213], [3.538, 9.709, 14.024], [3.624, 7.532, 23.738], [10.022, 9.283, 23.322], [1.618, 5.824, 19.409], [8.55, 9.286, 21.936], [3.296, 5.782, 21.922], [7.359, 2.465, 19.165], [0.778, 2.283, 21.729], [2.11, 3.951, 20.122], [1.617, 0.569, 19.997], [0.77, 5.786, 21.733], [3.302, 2.281, 21.928], [6.065, 4.038, 23.685], [0.732, 2.465, 19.576], [3.624, 0.53, 23.741], [7.358, 7.569, 16.21], [9.511, 9.594, 19.192], [5.31, 3.631, 18.924], [1.897, 2.242, 17.813], [7.438, 0.535, 22.219], [1.449, 9.07, 17.606], [8.549, 5.785, 21.932], [6.064, 7.528, 23.681], [4.038, 6.489, 17.15], [7.435, 4.035, 22.213], [2.52, 9.618, 15.972], [4.77, 2.282, 23.318], [6.716, 9.218, 17.767], [6.024, 2.288, 21.735], [3.95, 8.283, 16.246], [0.814, 7.534, 23.695], [6.025, 9.278, 21.728], [2.186, 4.032, 22.212], [2.187, 0.531, 22.214], [6.091, 0.051, 16.596], [9.276, 1.379, 13.69], [2.488, 2.547, 15.334], [0.183, 5.789, 15.438], [9.63, 9.224, 13.679], [4.274, 2.786, 17.067], [2.125, 3.02, 13.38], [10.441, 4.515, 19.075], [8.752, 6.391, 17.123], [7.752, 1.001, 15.813], [7.484, 2.99, 15.974], [3.323, 4.37, 13.559], [3.789, 5.96, 19.124], [6.258, 1.677, 17.587], [5.831, 3.461, 15.398], [0.15, 3.384, 10.695], [2.06, 7.67, 20.156], [1.676, 6.322, 13.751], [5.71, 6.643, 15.283], [4.909, 5.091, 14.372], [4.892, 8.252, 14.277], [1.938, 6.345, 17.452], [9.398, 2.172, 11.224]]}, "structure_after_r2SCAN": {"cell_angstrom": [10.5, 10.5, 29.0], "elements": "Si O O O O O O Si O Si O O Si O Si Si O O O O O O O Si O Si Si Si O Si O O Si O Si O O O Si Si O O O O O O Si Si O O O O O O Si Si O O O O O Si Si O O O O Si O Si O Si Hf O O Hf O O Hf Hf Hf O O Hf O O Hf O O O O O O Hf Hf O O Hf O O O O O O O O Hf O O Hf O O Hf Hf O O Hf O O O O O O Hf O Hf O O O Hf O O O Hf Hf Hf Hf O O O O O Hf Hf Ti O O O O Y Ti O O O Ti O O O O Ti O Y O Ti Ti O O", "tags": "11101010101011101001100101010110001111101001011000011100110100110100000121111222111222112121221211121112111222122122121122212111121221212121222211111111111111111111111", "positions_angstrom": [[6.45, 3.972, 11.745], [2.628, 9.508, 11.51], [10.251, 5.324, 10.577], [4.388, 4.452, 6.138], [1.731, 7.056, 11.218], [7.135, 4.186, 6.071], [1.671, 3.487, 11.57], [8.097, 5.47, 6.447], [7.173, 2.796, 12.592], [2.338, 1.19, 5.882], [6.11, 1.442, 9.848], [5.652, 2.505, 7.515], [5.659, 7.781, 9.687], [6.831, 6.672, 9.94], [1.336, 2.433, 16.235], [0.326, 8.301, 8.507], [8.073, 8.272, 11.944], [5.387, 7.601, 8.116], [7.51, 8.94, 7.049], [7.62, 0.33, 11.962], [0.824, 4.428, 13.768], [2.685, 3.723, 7.85], [7.8, 0.941, 7.64], [4.726, 1.899, 10.602], [9.202, 10.196, 5.494], [8.371, 1.714, 12.388], [0.176, 9.542, 5.825], [10.25, 4.614, 15.0], [9.549, 5.746, 5.746], [3.237, 10.625, 12.532], [8.717, 4.394, 14.589], [5.148, 8.707, 5.854], [6.307, 1.23, 8.287], [0.181, 9.492, 7.439], [2.656, 8.245, 10.496], [0.084, 3.436, 16.082], [10.005, 7.918, 9.871], [4.159, 7.66, 10.33], [7.276, 5.291, 9.2], [5.132, 10.328, 6.11], [7.876, 3.484, 17.007], [1.743, 5.409, 5.91], [5.978, 4.854, 8.352], [2.251, 1.309, 12.97], [0.517, 6.892, 7.717], [3.431, 1.89, 9.629], [0.086, 6.83, 10.972], [0.481, 6.482, 6.143], [0.49, 7.967, 5.357], [2.345, 2.781, 5.425], [3.814, 0.568, 5.565], [6.331, 9.173, 10.205], [1.85, 8.608, 9.143], [5.044, 3.38, 11.152], [2.765, 4.144, 6.28], [6.256, 7.944, 6.785], [7.454, 4.301, 10.478], [5.744, 8.92, 12.712], [8.501, 5.274, 8.022], [4.513, 0.826, 11.793], [6.557, 0.323, 5.447], [7.849, 10.387, 6.378], [6.932, 9.387, 11.71], [10.2, 7.128, 12.559], [1.267, 0.123, 5.253], [0.816, 2.634, 9.236], [5.297, 0.058, 7.736], [2.272, 2.344, 8.596], [1.971, 1.234, 7.466], [5.749, 4.013, 6.961], [7.004, 6.656, 6.166], [8.997, 8.067, 13.245], [10.281, 2.735, 23.198], [9.265, 9.054, 16.342], [7.772, 4.754, 19.848], [9.18, 6.248, 19.234], [4.028, 5.006, 16.058], [3.883, 4.484, 23.624], [2.441, 7.983, 22.102], [5.032, 6.232, 23.19], [9.473, 0.191, 15.184], [9.567, 2.559, 18.99], [4.29, 0.698, 16.309], [10.279, 6.235, 23.206], [6.281, 6.233, 21.606], [6.323, 0.982, 23.572], [7.912, 9.73, 19.429], [0.82, 0.899, 15.844], [9.131, 7.986, 23.633], [1.423, 8.413, 15.103], [9.135, 0.991, 23.632], [6.38, 9.284, 15.272], [9.132, 4.483, 23.628], [5.03, 9.73, 23.196], [1.141, 9.675, 19.474], [1.031, 9.728, 21.621], [6.198, 6.732, 17.777], [5.854, 5.754, 19.461], [3.883, 6.906, 13.843], [1.074, 4.486, 23.571], [7.52, 1.065, 19.993], [6.106, 5.153, 12.786], [8.323, 7.341, 14.485], [3.559, 9.731, 21.808], [7.832, 7.758, 19.971], [10.698, 7.578, 18.956], [0.34, 7.7, 16.787], [8.81, 2.736, 21.809], [1.075, 0.985, 23.571], [7.696, 7.985, 22.099], [3.6, 9.812, 13.919], [3.883, 7.983, 23.623], [10.282, 9.734, 23.208], [1.908, 6.243, 19.366], [8.809, 9.737, 21.822], [3.555, 6.233, 21.807], [7.555, 2.828, 18.891], [1.038, 2.734, 21.615], [2.392, 4.355, 20.012], [1.854, 1.004, 19.9], [1.029, 6.238, 21.619], [3.562, 2.732, 21.814], [6.324, 4.49, 23.571], [0.932, 2.908, 19.481], [3.884, 0.981, 23.627], [7.462, 7.749, 16.267], [9.744, 10.038, 19.07], [5.59, 3.984, 18.697], [2.009, 2.595, 17.695], [7.697, 0.986, 22.104], [1.622, 9.404, 17.511], [8.808, 6.236, 21.818], [6.323, 7.979, 23.567], [4.184, 6.701, 17.0], [7.694, 4.486, 22.099], [2.636, 9.925, 15.863], [5.03, 2.733, 23.203], [6.905, 9.429, 17.733], [6.284, 2.739, 21.62], [4.006, 8.514, 16.16], [1.073, 7.985, 23.58], [6.284, 9.729, 21.614], [2.445, 4.483, 22.098], [2.446, 0.982, 22.1], [6.129, 0.251, 16.61], [9.077, 1.698, 13.846], [2.542, 2.75, 15.224], [0.235, 6.101, 15.441], [9.63, 9.499, 13.651], [4.425, 2.969, 16.963], [2.262, 3.194, 13.33], [10.674, 4.973, 19.15], [8.913, 6.671, 17.329], [7.667, 1.061, 15.771], [7.638, 3.066, 15.328], [3.568, 4.378, 13.404], [4.004, 6.276, 18.996], [6.16, 1.641, 17.78], [5.883, 3.559, 15.121], [0.174, 3.474, 10.689], [2.38, 8.118, 20.046], [1.734, 6.632, 13.764], [5.815, 6.78, 15.262], [5.015, 5.23, 14.299], [5.002, 8.403, 14.284], [2.101, 6.643, 17.363], [9.444, 2.267, 11.321]]}, "run_times": ["melt and quench of 2 cells with the learned potential PET-MAD, 64 runs (167 atoms): 3,027 to 7,310 s each on 4 vCPUs (AMD EPYC, Intel Xeon).", "r²SCAN relaxation, 128 runs (167 atoms): 113 to 884 s each on 16 vCPUs (AMD EPYC, Intel Xeon).", "HSE06 single point, 4 runs (167 atoms): 478 to 940 s each on 16 vCPUs (AMD EPYC, Intel Xeon)."]}